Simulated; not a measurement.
{"formula": "ZrC", "space_group": "Fm-3m", "property": "relaxed structure and ground state", "method": {"name": "BLYP", "program": "dft", "in_general": "The crystal is relaxed with density functional theory in a plane-wave PAW code, using BLYP, a GGA functional, with spin. DFT starts from a learned potential's guess (PET-MAD or PET-OMat) where that lies near the starting structure, and from the starting structure too where the guess goes far. A few collinear magnetic orders are tried wherever a moment survives, and the relaxation keeps the starting symmetry unless such an order lowers it. All this is at 0 K, for perfectly ordered crystals, without zero-point energy, spin–orbit coupling, a Hubbard U or long-range dispersion forces."}, "structure": {"cell": {"a": 4.761}, "sites": [["Zr", "4a", 0, 0, 0], ["C", "4b", 0.5, 0.5, 0.5]], "relaxed_in": "BLYP", "starting_structure": "a measured one from the Crystallography Open Database", "before_relaxation": {"space_group": "Fm-3m", "cell": {"a": 4.7}, "sites": [["Zr", "4a", 0, 0, 0], ["C", "4b", 0.5, 0.5, 0.5]]}}, "values": {"volume_Å3_per_atom": 13.49, "density_g_per_cm3": 6.35, "formation_energy_eV_per_atom": -0.853, "band_gap_eV": 0.0, "magnetic_order": "none"}, "measured": ["Measured at 298 K: a = 4.700 Å (Journal of Solid State Chemistry, 2012; COD 1562921). The relaxed volume is 3.9% larger."], "notes_on_the_results": {"notes": ["Relaxed ZrC: space group Fm-3m, 2 atoms in the primitive cell, 13.49 Å³ per atom, 6.35 g/cm³", "Neighbours: Zr has 6 C at 2.38 Å and 12 Zr at 3.37 Å [ZrC₆ octahedron]. C has 6 Zr at 2.38 Å.", "Formation energy: −0.853 eV per atom, from hcp Zr (space group P6_3/mmc) and graphite (space group P6_3/mmc).", "Magnetism: no moments. No lower state came from starting with parallel spins.", "Band gap (BLYP): none, so it is a metal. Its electrons could fill whole bands, but these overlap the next by at least 1.25 eV. The density of states at the Fermi level, averaged over about 0.1 eV, is 0.15 per eV per atom."]}, "run_times": {"this_calculation": ["BLYP single point, 4 runs (2 atoms): from 1 s (7×7×7 k-mesh, spin-polarised) to 2 s (2,000 k-points, spin-polarised, light settings) on 4 vCPUs (Intel Xeon), summing to 5 s.", "BLYP relaxation, 2 runs (2 atoms): 4 s (15×15×15 k-mesh, 5 steps) and 5 s (20×20×20 k-mesh, 4 steps) on 4 vCPUs (Intel Xeon).", "BLYP single point with band energies (2 atoms, 12×12×12 k-mesh, bands at 256 k-points): 1 s on 4 vCPUs (Intel Xeon).", "Together these used 60 vCPU-seconds."]}}